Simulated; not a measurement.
{"formula": "MnCoRuSb", "space_group": "F-43m", "property": "Mössbauer parameters", "of": {"nucleus": "121Sb"}, "method": {"name": "r²SCAN", "program": "dft", "known_error": "In our tests its isomer shifts missed 16 measured ones by 0.5 mm/s on average, and its quadrupole couplings missed 83 measured ones of various elements, three of them Sb's, by 10% in the median."}, "notes": ["The parameters are for atoms at rest. Velocities are for the γ ray of 37.13 keV.", "The hyperfine field rests on the calculated magnetic order, leaves out its orbital and dipolar parts, and isn't given as a value. At Sb in Pd₂MnSb it was 15% too large (Phys. Rev. C 13, OSTI 7362589).", "The isomer shift is against InSb, from the density at the nucleus by a straight line that is fitted to the measured shifts of 16 sites. In our tests that line put InSb itself at +0.47 mm/s, and not at zero. How well it ranks similar crystals hasn't been tested.", "The values leave out spin–orbit coupling.", "The remaining notes are on the crystal's structure and ground state.", "r²SCAN puts the magnetic metals Cr, Fe and Co too low in energy beside many of their compounds, so one that has been made can seem unstable, most of all where that element is among its competing phases.", "r²SCAN can give a metal moments that are too large, or that the real one lacks, and can choose the wrong order."], "structure": {"cell": {"a": 6.114}, "sites": [["Mn", "4a", 0, 0, 0], ["Co", "4c", 0.25, 0.25, 0.25], ["Ru", "4d", 0.75, 0.75, 0.75], ["Sb", "4b", 0.5, 0.5, 0.5]], "relaxed_in": "r²SCAN", "starting_structure": "a calculated one from the Open Quantum Materials Database"}, "values": {"sites": {"Sb": {"isomer_shift_mm_per_s": 3.88, "quadrupole_coupling_mm_per_s": 0, "contact_hyperfine_field_T": null}}}, "ground_state": {"method": "r²SCAN", "program": "dft", "energy_above_hull_meV_per_atom": 43, "magnetic_order": "ferromagnetic"}, "notes_on_the_results": {"notes": ["At Sb the calculation gives a contact hyperfine field of +49.1 T, counted as positive along the crystal's net spin moment.", "By Löwdin's projections, Sb's valence shell holds 1.47 s and 3.59 p electrons. These counts move charge from anions to cations, so they compare only between sites with like neighbours, and to about 0.03 electron. In a few test crystals an s electron was worth about −19 mm/s of shift, and a p electron +1."]}, "run_times": {"this_property": ["r²SCAN single point with electric field gradients (4 atoms, 26×26×26 k-mesh, spin-polarised): 49 s on 16 vCPUs (AMD EPYC).", "r²SCAN single point with electric field gradients (4 atoms, 19×19×19 k-mesh, spin-polarised): 71 s on 4 vCPUs (AMD EPYC).", "r²SCAN single point (4 atoms, 15×15×15 k-mesh, spin-polarised): 47 s on 4 vCPUs (AMD EPYC).", "Together these used 21 vCPU-minutes."]}}